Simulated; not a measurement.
{"film": "amorphous Sc₂O₃", "guest": "Tl", "method": "Plane-wave PAW DFT in our DFT code, at Γ, in fixed periodic cells with one added atom of the guest. Many starts were proposed by a learned potential, and r²SCAN found every structure here, with a cutoff of 330 eV, coarse grids and a held total spin. Energies are single points at those structures, with a free spin and the program's search for lower electronic states, in r²SCAN, r²SCAN+rVV10 and PBEsol at 570 eV, and in HSE06 and DD-PBE0 at 510 eV. (The cutoffs are smooth, and the program's warnings quote their upper ends, 10% higher.) Another method may prefer another site, spin or path than r²SCAN's. DD-PBE0 is PBE0 with 1/ε∞ of exact exchange, here 0.23. A full shell with a wide gap was tested for a magnetic state only in r²SCAN. There is no spin–orbit coupling, and no thermal or zero-point term. A cell's highest filled and lowest empty Kohn–Sham levels are given where they lie at the guest, shifted for its images, which can put them outside the gap.", "cells": "The film is modelled by 6 periodic cells, with no surface, which were chosen from 11 for a low energy and a wide gap. First the learned potential PET-MAD-S 1.6 quenched them from the melt at a median rate of about 300 K/ps, with springs to keep hot anions from pairing. r²SCAN, in an earlier build of our DFT code, then aged each by keeping whichever of over 100 local disturbances lowered it, and r²SCAN+rVV10 relaxed it to zero stress. This record uses 2 of them.", "check_against_measurements": "We found no measured energy of solution or charge level to check these against. Ten ions' bonds in silica, two silicate glasses and As₂Se₃ were a mean of 3.7% from those in X-ray absorption, and mostly too long, which missed our mark of 3%. The measured ions have compensating charges nearby, which these lack, and six are in a glass of another composition.", "known_errors": "Cells scatter by a median 0.14 eV, and in 10 trials another seed's first search moved the stablest energy by a mean of 0.15 eV (each about 6% of a typical one), and at worst by 0.65 eV. In cells four times as large, 9 energies at charge +1 moved by a mean of 0.02 eV (about 1%), 16 at +2 by 0.10 eV (2%), and 10 at higher charges by 0.25 eV (5%), and at worst by 0.53 eV. About a tenth of charged sites have a potential that is centred away from the guest, and can be further off. VASP's r²SCAN, at the same structures, differed from 21 energies of solution by a mean of 0.04 eV (1.5%). A search twice as hard found a site over 0.1 eV lower for 16 of 81 charges, and ended that much higher for 3. Real films have rarer and deeper sites, and other defects, than a few small cells do, and their density may differ.", "film_alone": {"atoms_in_a_cell": {"O": 63, "Sc": 42}, "density_g_per_cm3": 3.88, "r²SCAN_permittivity_at_Γ_as_a_median_of_three_cells": {"static": 20.17, "optical": 4.29}, "gap_at_Γ_eV": {"r²SCAN": 4.35, "r²SCAN+rVV10": 4.34, "PBEsol": 3.83, "HSE06": 5.58, "DD-PBE0": 6.14}}, "definitions": "An energy of solution is that of moving one atom from its own crystal (hcp Tl, relaxed in each semilocal method on a dense mesh), or from the vacuum, to the lowest site found in a cell. Any electrons go to or from the middle of that method's gap. A real contact sets another Fermi level, and each eV higher adds the charge × 1 eV, so a negative energy needn't mean that the metal dissolves. A charge is the whole cell's, and needn't be the guest's oxidation state. Its images are corrected by Kumagai and Oba's scheme. Charges from 0 to +3 were tried. A learned potential relaxed over 100 starts in a cell, in its voids and its bonds, and at each charge r²SCAN relaxed the lowest few and some others. In cell 1 r²SCAN also started from low sites found there for In, Ca and K. In cell 2 r²SCAN also started from low sites found there for Ga, Sn and Rb. The guest replaces no atom, so a slow reaction with the film could end lower. A charge has values only if r²SCAN leaves no loose electron, hole or spin in the film in at least half of the cells, though the film's own bonds may take up or give a pair of electrons. A level under 0 or over the gap lies in a band. Two of the film's atoms count as bonded up to 0.33 Å over their covalent radii's sum, unless both are Si, Ge, B or P and they share two or more N, O or C neighbours. A bond is listed as broken or made only if their distance also changes by over 0.5 Å, and a metal's contacts with metals, Si or Ge aren't listed.", "references'_moments_μB": {"the_free_atom": 1.0}, "methods_agree_on": {"the_sign_from_its_crystal": true, "the_sign_from_the_free_atom": true}, "doubts": ["Some of these results are doubtful; see the notes after them."], "notes_on_the_results": {"doubts": ["At charge 0 in cell 2, in r²SCAN, r²SCAN+rVV10, PBEsol, HSE06 and DD-PBE0, an electron lies in the film, away from the guest.", "At charge 0, the cells' sites rank quite differently in HSE06 than in r²SCAN, so the mean there is probably too high, and its levels unsure.", "At charge +3 in cell 1, the film ends 0.30 eV lower in r²SCAN once the guest is taken out again, and that gain isn't counted.", "At charge +3, the cells' sites rank quite differently in HSE06 than in r²SCAN, so the mean there is probably too high, and its levels unsure."]}, "run_times": ["the guest's starting places, by geometry alone, 2 runs: 8 to 9 s each on 4 vCPUs (AMD EPYC 9755).", "relaxations with a learned potential, and not DFT, 16 runs (106 atoms): 5 to 20 s each on one shared H100.", "relaxations at each charge, in r²SCAN at the searches' cutoff, in our DFT code, 2 runs (106 atoms): 54 to 79 s each on one H100.", "relaxations at each charge, in r²SCAN at the searches' cutoff, in our DFT code, 11 runs (106 atoms): 82 to 632 s each on 4 vCPUs (AMD EPYC 9755).", "single points in r²SCAN, then r²SCAN+rVV10, then PBEsol, with the search for lower states, in our DFT code, 10 runs (105 to 106 atoms): 90 to 804 s each on 8 vCPUs (AMD EPYC, AMD EPYC 9755).", "single points in HSE06, then DD-PBE0, with the search for lower states, in our DFT code, 2 runs (105 atoms): 17 to 23 s each on one H200.", "relaxations of the film with the guest taken out, in r²SCAN at the searches' cutoff, in our DFT code, 6 runs (105 atoms): 93 to 611 s each on 4 vCPUs (AMD EPYC 9755).", "single points in r²SCAN, with the search for lower states, in our DFT code, 6 runs (105 atoms): 125 to 320 s each on 8 vCPUs (AMD EPYC 9755).", "single points in HSE06, then DD-PBE0, with the search for lower states, in our DFT code, 8 runs (106 atoms): 16 to 56 s each on one H100.", "the free atom in r²SCAN, in our DFT code (1 atoms): 1,729 s on 8 vCPUs (Intel Xeon).", "the free atom in r²SCAN+rVV10, in our DFT code (1 atoms): 663 s on 8 vCPUs (AMD EPYC).", "the free atom in PBEsol, in our DFT code (1 atoms): 1,357 s on 8 vCPUs (Intel Xeon).", "the free atom in HSE06, in our DFT code (1 atoms): 475 s on 8 vCPUs (Intel Xeon).", "the free atom in DD-PBE0, in our DFT code (1 atoms): 306 s on 8 vCPUs (AMD EPYC 9755).", "the guest's own crystal, relaxed in r²SCAN, in our DFT code (2 atoms): 27 s on 8 vCPUs (AMD EPYC).", "the guest's own crystal, relaxed in r²SCAN+rVV10, in our DFT code (2 atoms): 35 s on 8 vCPUs (Intel Xeon).", "the guest's own crystal, relaxed in PBEsol, in our DFT code (2 atoms): 21 s on 8 vCPUs (Intel Xeon)."]}